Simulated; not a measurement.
{"formula": "SbSeI", "space_group": "Pnma", "property": "the gap and the moments in a hybrid functional", "method": {"name": "a hybrid functional, starting from the crystal as relaxed in r²SCAN+rVV10", "program": "dft", "settings": {"hybrid": "B3LYP"}, "run_in": "B3LYP", "as_run": ["The DFT code calculated the crystal as relaxed in r²SCAN+rVV10, with no atom moved, in B3LYP, which has 20% exact exchange at every range, with parameters fitted to molecules."], "in_general": "Bands and any moments are made self-consistent in the hybrid from the ground state's magnetic order, with atoms held and without spin–orbit coupling. The less a crystal screens, the more exact exchange it needs. In our tests against 125 nonmagnetic solids' measured gaps, HSE06 was mostly nearer where PBE0 gave under 5 eV, which averaged 0.5 too wide. PBE0 was nearer above. Beyond 6.5 eV both fell short. The DFT code gives the levels and the moments, and our own scripts find the band edges among them.", "caveats": ["Spin–orbit coupling, which is left out, may narrow this gap. In our tests on 207 iodides, pooled over methods from PBE and r²SCAN to hybrids and G₀W₀, it took 0.2 eV off the gap in the median, and up to 0.5."]}, "notes": ["The DFT code calculated the crystal as relaxed in r²SCAN+rVV10, with no atom moved, in B3LYP, which has 20% exact exchange at every range, with parameters fitted to molecules."], "values": {"band_gap_by_B3LYP_in_eV": 2.38}, "structure": {"cell": {"a": 8.835, "b": 4.141, "c": 10.497}, "sites": [["Sb", "4c", 0.1154, 0.25, 0.1293], ["Se", "4c", 0.3357, 0.25, 0.4537], ["I", "4c", 0.015, 0.25, 0.6741]], "relaxed_in": "r²SCAN+rVV10", "starting_structure": "a measured one from the Crystallography Open Database"}, "notes_on_the_results": {"notes": ["Band gap (B3LYP): 2.38 eV, indirect, from a point near k = (0, 0, 0.43) to a point near k = (0.37, 0, 0.43). At their nearest, the two edges' k-points lie 0.26 Å⁻¹ apart. The least direct gap is 2.44 eV, at a point near k = (0.27, 0, 0.36). Spin–orbit coupling, which is left out, may narrow this gap. In our tests on 207 iodides, pooled over methods from PBE and r²SCAN to hybrids and G₀W₀, it took 0.2 eV off the gap in the median, and up to 0.5. r²SCAN+rVV10's own gap is 1.62 eV, and its least direct gap is 1.67 eV. Here k is in the reciprocal axes of the conventional cell."]}, "run_times": {"this_calculation": ["B3LYP single point with band energies (12 atoms, 32 k-points, bands at 7 k-points): 2.0 min on 16 vCPUs (AMD EPYC)."]}}